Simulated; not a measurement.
{"formula": "BaMg2IrAl", "space_group": "P4/mmm", "property": "relaxed structure and formation energy", "method": {"name": "r²SCAN", "program": "dft", "known_error": "On alloys and other crystals with few anions or none in our tests, it missed measured formation enthalpies by 0.05 eV per atom and volumes by 1.5% on average. Its competing phases and elements may have used any of our builds. Put on one zero, their energies agreed within 0.13 meV per atom in nine of ten, but about one magnetic run in fifty ended in another state."}, "notes": ["A learned potential took the relaxation's first steps, and DFT finished it. No distortion of lower symmetry was looked for, except any that an order of spins or orbitals brings, so the crystal may be unstable against one.", "In our tests the cohesive energies of 22 transition metals missed by 0.4 eV per atom on average, and a compound carries its elements' errors in proportion.", "The states at the Fermi level are averaged over about 0.1 eV.", "The formation energy is relative to bcc Ba, hcp Mg, fcc Ir and fcc Al.", "Our list of phases has no other structure of this formula, so none was compared."], "structure": {"cell": {"a": 5.111, "c": 4.835}, "sites": [["Ba", "1a", 0, 0, 0], ["Mg", "2e", 0, 0.5, 0.5], ["Ir", "1d", 0.5, 0.5, 0.5], ["Al", "1c", 0.5, 0.5, 0]], "relaxed_in": "r²SCAN", "before_relaxation": {"source": "a calculated one from the Alexandria database", "space_group": "P4/mmm", "cell": {"a": 5.142, "c": 4.858}, "sites": [["Ba", "1a", 0, 0, 0], ["Mg", "2e", 0, 0.5, 0.5], ["Ir", "1d", 0.5, 0.5, 0.5], ["Al", "1c", 0.5, 0.5, 0]]}}, "values": {"formation_energy_eV_per_atom": -0.445, "energy_above_hull_meV_per_atom": null, "cohesive_energy_eV_per_atom": 3.68, "band_gap_eV": 0.0, "states_at_fermi_level_per_eV_per_atom": 0.32, "unenhanced_sommerfeld_coefficient_mJ_per_K2_per_mol_of_atoms": 0.76, "density_g_per_cm3": 5.33, "volume_Å3_per_atom": 25.26, "magnetic_order": "antiferromagnetic", "kind_of_order_is_decided_in_this_method": false, "net_moment_μB_per_formula_unit": 0.0, "formation_energy_with_spin_orbit_eV_per_atom": -0.438, "band_gap_with_spin_orbit_eV": 0.0, "states_at_fermi_level_with_spin_orbit_per_eV_per_atom": null, "dimensions_of_bonding": 3, "is_polar": false, "nearest_neighbours_Å": {"Ir–Al": 2.42, "Mg–Ir": 2.56, "Ba–Mg": 3.52}, "neighbours": {"Ba": "8 Mg at 3.52 Å and 4 Al at 3.61 Å [cuboctahedron]", "Mg": "2 Ir at 2.56 Å (180° apart), 4 Ba at 3.52 Å and 4 Al at 3.52 Å", "Ir": "2 Al at 2.42 Å and 4 Mg at 2.56 Å", "Al": "2 Ir at 2.42 Å (180° apart), 8 Mg at 3.52 Å and 4 Ba at 3.61 Å"}, "shortest_distances_of_other_pairs_Å": {"Mg–Mg": 3.61}, "lowest_mixture_of_other_formulas": [{"formula": "BaMg2", "space_group": "P6_3/mmc", "share_of_atoms": 0.6, "formation_energy_eV_per_atom": null, "structure_is_from": "the Materials Project"}, {"formula": "IrAl", "space_group": "Pm-3m", "share_of_atoms": 0.4, "formation_energy_eV_per_atom": -1.037, "structure_is_from": "the Materials Project"}], "energy_above_that_mixture_meV_per_atom": null}, "notes_on_the_results": {"notes": ["The values with spin–orbit coupling rest on a further run, with no atom moved and the spins started along c. All the others leave it out. Its states at the Fermi level have no value with spin–orbit coupling, since the further runs, on their own k-points, don't agree well enough with the ground state.", "The hull is built from a list of measured and predicted phases of these elements, in the same method. Most of those were relaxed by a learned potential and then loosely by DFT, which in a few left the potential's cell as it was. Unlike the crystal, the competing phases and elements weren't searched for opposed orders of spins that no one atom holds, which could lower some of them.", "The magnetic order is undecided, since the lowest states are too close to rank with confidence. Each spin is spread over several atoms or lies between them. The spin density's absolute value adds up to 0.28 μB per formula unit, and the moments within atomic spheres, without their signs, to 0.05. The state that counts as parallel spins has a net moment of 0.22 μB per formula unit, though part of that state's own spin density is opposed, so that its absolute value adds up to 0.31. DFT often gives a metal weak moments that the real one lacks, so this one's may not be real."]}, "run_times": {"relaxation_and_ground_state": ["The learned potential PET-MAD, first guess at the structure, which DFT may not use (5 atoms): 13 s on 4 vCPUs (AMD EPYC).", "r²SCAN single point, 11 runs: from 5 s (5 atoms, 250 k-points, light settings) to 40 s (10 atoms, 128 k-points, spin-polarised, light settings) on 4 vCPUs (AMD EPYC), summing to 2.8 min.", "r²SCAN relaxation, 2 runs (5 atoms, 4 steps): 10 s (288 k-points, spin-polarised) and 16 s (686 k-points) on 4 vCPUs (AMD EPYC).", "r²SCAN relaxation (5 atoms, 686 k-points, spin-polarised, 4 steps): 11 s on 16 vCPUs (AMD EPYC).", "r²SCAN single point, 13 runs (spin-polarised): from 4 s (5 atoms, 128 k-points, light settings) to 4.1 min (10 atoms, 896 k-points) on 4 vCPUs (Intel Xeon), summing to 9.3 min.", "r²SCAN single point with band energies (10 atoms, 360 k-points, bands at 170 k-points, spin-polarised): 91 s on 4 vCPUs (Intel Xeon).", "r²SCAN single point with density of states (10 atoms, 64 k-points, 512-point k-mesh for the density of states, spin-polarised): 1.7 min on 4 vCPUs (Intel Xeon).", "r²SCAN+SOC single point with density of states (10 atoms, 64 k-points, 512-point k-mesh for the density of states): 13 min on 4 vCPUs (Intel Xeon).", "Together these used 2.0 vCPU-hours."]}}